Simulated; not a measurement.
{"formula": "NiMn2SnO6", "space_group": "P1", "property": "dielectric response", "method": {"name": "r²SCAN+U (U = 2.4 eV on Ni and 1.7 eV on Mn) finite displacements for the vibrations and the Born charges, by forces and Berry phases, and HSE06 perturbation theory for the electronic permittivity, at 0 K, in its magnetic order", "program": "dft", "known_error": "In our tests of this method on magnetic insulators in which HSE06 gave a value, most of them with a U, the electronic permittivity was typically 5% from the measured one (12 crystals, whose mean errors reached 10%), and the static one typically 7% (15, many measured at room temperature, whose mean errors reached 21%)."}, "notes": ["Perturbation theory here doesn't take r²SCAN with spin, so the electronic permittivity is HSE06's, on the same structure.", "The indices and the reflectance, at normal incidence, hold well below the gap and above the vibrations, and the polarisability is by Clausius and Mossotti's relation. A single permittivity is a mean over directions, and the single index and the reflectance follow from the mean electronic permittivity. The principal indices are listed lowest first, and the birefringence is their spread.", "Tensors have x along a and y in the plane of a and b, and a Born tensor is that of the atom at its site's listed position, with a row for each direction of the field. An element's sites are numbered in the structure's order.", "The listed frequencies are harmonic, at Γ and transverse, with each degenerate set given once. Stability away from Γ wasn't calculated.", "The static permittivity is for a cell that keeps its shape, so it leaves out any part from a piezoelectric strain.", "The values leave out spin–orbit coupling.", "The remaining notes are on the crystal's structure and ground state.", "In our tests on oxides, the gap in r²SCAN with a U missed measured ones by 0.5 eV on average, and was about as often too wide as too narrow.", "r²SCAN+U can choose the wrong magnetic order, or give one to a crystal that really has none."], "caution": "Some of these results are doubtful; see the notes after them.", "values": {"static_permittivity": 12.3, "electronic_permittivity": 5.31, "ionic_permittivity": 7.01, "refractive_index": 2.3, "principal_refractive_indices": [2.197, 2.319, 2.391], "birefringence": 0.194, "reflectance_below_the_gap": 0.156, "electronic_polarisability_Å3_per_formula_unit": 15.1, "static_permittivity_tensor": [[13.0, 0.2, 0.5], [0.2, 10.4, -0.3], [0.5, -0.3, 13.5]], "electronic_permittivity_tensor": [[5.67, 0.03, 0.12], [0.03, 4.93, 0.23], [0.12, 0.23, 5.32]], "born_charges_e": [{"site": "Ni", "mean": 2.09, "tensor": [[2.19, -0.14, -0.33], [-0.26, 1.97, -0.01], [0.09, -0.05, 2.1]]}, {"site": "Mn1", "mean": 3.28, "tensor": [[3.75, 0.3, 0.14], [-0.27, 2.7, 0.23], [0.22, 0.77, 3.39]]}, {"site": "Mn2", "mean": 3.3, "tensor": [[3.86, -0.12, -0.06], [0.55, 2.77, 0.1], [-0.02, 0.74, 3.27]]}, {"site": "Sn", "mean": 4.15, "tensor": [[4.33, 0.24, 0.79], [0.14, 4.0, -0.08], [-0.22, 0.16, 4.13]]}, {"site": "O1", "mean": -1.95, "tensor": [[-2.14, -0.44, -0.43], [0.11, -1.47, 0.59], [-0.2, 0.05, -2.23]]}, {"site": "O2", "mean": -2.21, "tensor": [[-2.69, 0.56, 0.36], [-0.03, -1.72, 0.52], [0.49, 0.25, -2.23]]}, {"site": "O3", "mean": -2.05, "tensor": [[-2.76, -0.11, 0.48], [-0.52, -1.62, -0.15], [1.05, -0.23, -1.77]]}, {"site": "O4", "mean": -2.4, "tensor": [[-3.13, -0.14, -0.9], [0.25, -1.77, -0.22], [-1.63, -0.61, -2.3]]}, {"site": "O5", "mean": -2.08, "tensor": [[-1.51, -0.01, -0.39], [0.09, -2.69, -0.57], [-0.36, -0.28, -2.04]]}, {"site": "O6", "mean": -2.13, "tensor": [[-1.89, -0.15, 0.33], [-0.05, -2.17, -0.41], [0.59, -0.8, -2.32]]}], "infrared_active_frequencies_cm-1": [165, 202, 207, 222, 234, 244, 265, 277, 292, 305, 311, 322, 339, 364, 379, 403, 424, 445, 480, 487, 504, 506, 534, 551, 594, 616, 630], "permittivity_that_each_adds": [0.04, 0.12, 0.05, 0.24, 0.07, 0.05, 0.16, 0.39, 0.55, 0.01, 0.3, 0.13, 0.25, 0.7, 0.4, 0.14, 0.23, 0.37, 1.22, 0.05, 0.4, 0.64, 0.24, 0.06, 0.02, 0.01, 0.16], "other_optical_frequencies_cm-1": [], "highest_polar_longitudinal_frequency_cm-1": 722}, "structure": {"cell": {"a": 5.125, "b": 5.17, "c": 5.452, "alpha": 64.54, "beta": 62.16, "gamma": 60.52}, "sites": [["Ni", "1a", 0, 0, 0], ["Mn", "1a", 0.2953, 0.2949, 0.1045], ["Mn", "1a", 0.7938, 0.7975, 0.6083], ["Sn", "1a", 0.4953, 0.5005, 0.4967], ["O", "1a", 0.0957, 0.3987, 0.8289], ["O", "1a", 0.176, 0.8916, 0.3312], ["O", "1a", 0.4187, 0.7098, 0.7952], ["O", "1a", 0.5737, 0.2081, 0.2957], ["O", "1a", 0.6876, 0.0957, 0.8051], ["O", "1a", 0.9026, 0.5869, 0.3128]], "relaxed_in": "r²SCAN+U (U = 2.4 eV on Ni and 1.7 eV on Mn)", "starting_structure": "a calculated one from the Alexandria database"}, "ground_state": {"method": "r²SCAN+U", "program": "dft", "energy_above_hull_meV_per_atom": 69, "magnetic_order": "ferrimagnetic"}, "notes_on_the_results": {"notes": ["Of the 7.01 that the ions add to the mean permittivity, 1.22 comes from the vibration at 480 cm⁻¹ (kinetic energy 75% O and 22% Mn), 0.70 from that at 364 cm⁻¹ (82% O and 13% Mn) and 0.64 from that at 506 cm⁻¹ (88% O and 11% Mn). The lowest vibration that adds 0.1 or more is at 202 cm⁻¹ (44% Ni, 31% Sn and 19% Mn), and adds 0.12. The polar vibrations' mean frequency, weighted by what each adds and taken over inverse squares, is 357 cm⁻¹.", "The lowest optical vibration's kinetic energy is 32% Mn, 32% Ni and 32% Sn, and the highest one's 97% O.", "Where the gap without exact exchange is narrow or closed, as it is here, HSE06's electronic permittivity can be far off.", "For comparison, the crystal was relaxed again and calculated wholly in PBEsol, with a U of 3.9 eV on Mn and 6.2 eV on Ni. Its volume there is 0.3% larger. Its gap on the k-mesh is then 0.36 eV. That gives a mean electronic permittivity of 8.98 and a static one of 15.8, with the lowest vibration at 160 cm⁻¹. That relaxation, and any run in PBEsol with phonons or Berry phases, count in this record's times, but not in its values."]}, "run_times": {"this_property": ["r²SCAN+U finite-difference Γ-point phonons with their ground state (10 atoms, 392 k-points, spin-polarised): 27 min on 16 vCPUs (Intel Xeon).", "r²SCAN+U single point with Berry-phase polarisation, 61 runs (10 atoms, 392 k-points, spin-polarised): 16 to 87 s each on 16 vCPUs, summing to 40 min.", "HSE06 single point (10 atoms, 100 k-points, spin-polarised): 5.6 min on 16 vCPUs (Intel Xeon).", "HSE06 DFPT permittivity and Born charges with their ground state (10 atoms, 100 k-points, further k-points of its own for the field's response, spin-polarised): 12 min on 32 vCPUs (Intel Xeon).", "PBEsol+U single point, 4 runs (10 atoms, spin-polarised): from 15 s (48 k-points, light settings) to 37 s (100 k-points) on 4 vCPUs (Intel Xeon), summing to 95 s.", "PBEsol+U single point, 2 runs (10 atoms, spin-polarised): 32 s (392 k-points) and 33 s (384 k-points) on 16 vCPUs (Intel Xeon).", "PBEsol+U search for the lowest filling of the orbitals, 2 runs (10 atoms, 3×3×3 k-mesh, spin-polarised, light settings): 15 to 21 s each on 4 vCPUs (Intel Xeon).", "PBEsol+U relaxation (10 atoms, 180 k-points, spin-polarised, 6 steps): 33 s on 16 vCPUs (Intel Xeon).", "PBEsol+U single point with band energies, 3 runs (10 atoms, 392 k-points, spin-polarised): from 24 s (bands at 45 k-points) to 53 s (bands at 586 k-points) on 16 vCPUs (Intel Xeon), summing to 1.9 min.", "PBEsol+U DFPT Γ-point phonons, permittivity and Born charges with their ground state (10 atoms, 392 k-points, 576-point k-mesh for the density and further k-points of its own for the field's response, spin-polarised): 18 min on 16 vCPUs (Intel Xeon).", "Together these used 32 vCPU-hours."]}}